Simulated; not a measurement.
{"formula": "ZrO2", "space_group": "P4_2/nmc", "property": "point defect", "of": {"defect": "interstitial Li"}, "method": {"name": "HSE06 supercell at one k-point, with the atoms relaxed from where r²SCAN left them after a search in PBEsol, and corrected for its size, with r²SCAN's changes of energy in a larger supercell of 144 atoms", "program": "VASP 6.6.1, with our DFT code for the band gap and the permittivities, and pydefect 0.10.1 for the correction", "known_error": "This sort of defect wasn't checked systematically, but donors' levels deeper than 0.1 eV were 0.3 eV from measured ones on average, and anion vacancies' 0.5 eV; those tests had no larger supercell and no relaxation in the hybrid."}, "notes": ["Charges from +1 to −1 were calculated, in a supercell of 60 atoms whose images lie 9.6 Å apart. There, at one mean-value k-point, away from Γ, VASP relaxed five defect structures with PBEsol, and then, with r²SCAN, the best at each charge that the defect held. A relaxation stops, often at its first step in the second functional, once it is predicted to gain under 4 meV more in the first or 8 meV in the second, and that gain is counted. One that runs out of steps may have up to 50 meV left. The size correction (after Kumagai and Oba) uses a static permittivity of 18 to 75 by axis.", "Only the nearest neighbours are listed, so longer bonds may be left out.", "The remaining notes are on the crystal's structure and ground state.", "The gap in r²SCAN is typically 20 to 30% too narrow, by our tests."], "caution": "Some of these results are doubtful; see the notes after them.", "values": {"host_band_gap_eV": 5.73, "stable_charges": [1, 0], "further_charges_may_be_stable": true, "transition_levels": [{"charges": "+1/0", "above_valence_band_eV": 5.72, "below_conduction_band_eV": 0.01}]}, "structure": {"origin_choice": 2, "cell": {"a": 3.601, "c": 5.228}, "sites": [["Zr", "2a", 0.75, 0.25, 0.75], ["O", "4d", 0.25, 0.25, 0.0532]], "relaxed_in": "r²SCAN", "starting_structure": "a calculated one from the Materials Project"}, "ground_state": {"method": "r²SCAN", "program": "our DFT code", "energy_above_hull_meV_per_atom": 27, "magnetic_order": "none"}, "notes_on_the_results": {"notes": ["VASP then relaxed the perfect cell and two of the defect's structures in HSE06, on the same lattice. The perfect cell's atoms moved by up to 0.01 Å, which gained 0.01 eV, and the defect's structures were given the same moves beforehand. The valence-band top is the perfect cell's highest level, moved by r²SCAN's step from its k-point to the true top. The gap of 5.73 eV is HSE06's by our DFT code on r²SCAN's structure, plus the 0.02 eV by which relaxing widened it at the cell's k-point.", "With r²SCAN, VASP also relaxed the states that are stable or nearly so in a larger supercell, of 144 atoms whose images lie 12.7 Å apart, and corrected them likewise. That changed their energies by −0.06 eV at +1 and −0.02 eV at 0. HSE06 wasn't run in that cell, and its energies at those charges are given the same changes.", "As the Fermi level rises through the gap, the defect's charge goes from +1 to 0. (+1/0) lies 5.72 eV above the valence-band top and 0.01 eV below the conduction-band bottom. No negative state was found to be stable in the gap (but no starting structure put a second electron into the first one's distortion).", "Counting from the valence-band top, the study from r²SCAN's energies, in HSE06's gap of 5.71 eV on r²SCAN's structure, has (+1/0) at 5.48 eV. That study's energy at a charge of 0 isn't plain r²SCAN's, whose self-interaction tends to spread a carrier. The trapped electron's energy is taken from its orbital, as calculated in the same structure without that carrier.", "At a charge of +1, it has 4 O at 1.93 Å. At a charge of 0, with one unpaired electron and 81% of the atoms' spin on one Zr, it has 6 O at 1.96 to 2.27 Å.", "The defect's own relaxation in HSE06 gained 0.01 eV at +1 and 0.01 eV at 0.", "HSE06 often makes so wide a gap too narrow, by a few tenths of an eV or, in the widest, by over 2 eV, so levels may lie further from one edge or both than is given, and one just inside the true gap may be missed.", "The remaining notes are on the crystal's structure and ground state.", "The crystal lies 27 meV per atom above another structure of this formula, a measured one (COD 2300296) in space group P2_1/c."]}, "run_times": {"this_property": ["Our DFT code, r²SCAN single point (6 atoms, 150 k-points): 6 s on 4 vCPUs (Intel Xeon).", "Our DFT code, HSE06 single point with band energies (6 atoms, 72 k-points, bands at 4 k-points): 11 s on 16 vCPUs (AMD EPYC).", "Our DFT code, r²SCAN single point with band energies (6 atoms, 256 k-points, bands at 4 k-points): 9 s on 4 vCPUs (Intel Xeon).", "Our DFT code, r²SCAN DFPT Γ-point phonons, permittivity and Born charges with their ground state (6 atoms, 150 k-points, further k-points of its own for the field's response): 19 s on 4 vCPUs (AMD EPYC).", "pydefect, finite-size charge corrections, 16 runs: 2 to 4 s each on 4 vCPUs, summing to 37 s.", "Its runs, timed or not, include those on the perfect crystal, and the semilocal search for the defect's structures."]}}